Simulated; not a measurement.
{"formula": "Ge3SiO8", "space_group": "P3_221", "property": "point defect", "of": {"defect": "interstitial Ge"}, "method": {"name": "DD-RSH-CAM supercell at one k-point, with the atoms relaxed from where r²SCAN left them after a search in PBEsol, and corrected for its size, with r²SCAN's changes of energy in a larger supercell of 144 atoms", "program": "VASP 6.6.1, with our DFT code for the band gap and the permittivities, and pydefect 0.10.1 for the correction", "known_error": "This sort of defect wasn't checked systematically, but donors' levels deeper than 0.1 eV were 0.4 eV from measured ones on average, and anion vacancies' 0.2 eV; those tests had no larger supercell and no relaxation in the hybrid."}, "notes": ["Charges from +4 to 0 were calculated, in a supercell of 72 atoms whose images lie 9.9 Å apart. There, at one mean-value k-point, away from Γ, VASP relaxed 77 defect structures with PBEsol, and then, with r²SCAN, the best at each charge that the defect held. A relaxation stops, often at its first step in the second functional, once it is predicted to gain under 4 meV more in the first or 8 meV in the second, and that gain is counted. One that runs out of steps may have up to 50 meV left. The size correction (after Kumagai and Oba) uses a static permittivity of 5.5 to 5.7 by axis.", "Each charge's spin was chosen at a k-point that splits degenerate levels, and in PBEsol unless another came close there, so a higher one may be the true one. Only its likeliest places were calculated, so a lower one may have been missed. Only the nearest neighbours are listed, so longer bonds may be left out.", "The remaining notes are on the crystal's structure and ground state.", "The gap in r²SCAN is typically 20 to 30% too narrow, by our tests."], "caution": "Some of these results are doubtful; see the notes after them.", "values": {"host_band_gap_eV": 9.08, "stable_charges": [4, 3, 2, 0], "further_charges_may_be_stable": true, "transition_levels": [{"charges": "+4/+3", "above_valence_band_eV": 2.8, "below_conduction_band_eV": 6.28}, {"charges": "+3/+2", "above_valence_band_eV": 2.8, "below_conduction_band_eV": 6.28}, {"charges": "+2/0", "above_valence_band_eV": 5.09, "below_conduction_band_eV": 3.99}]}, "structure": {"cell": {"a": 9.944, "c": 5.6}, "sites": [["Ge", "3a", 0.2703, 0, "2/3"], ["Ge", "6c", 0.2274, 0.73, 0.0142], ["Si", "3a", 0.7774, 0, "2/3"], ["O", "6c", 0.0523, 0.7101, 0.109], ["O", "6c", 0.0579, 0.1987, 0.0944], ["O", "6c", 0.1476, 0.4494, 0.4339], ["O", "6c", 0.1943, 0.5485, 0.9233]], "relaxed_in": "r²SCAN", "starting_structure": "an ordered model of a disordered alloy, made by putting other elements into a structure from the Materials Project or the Crystallography Open Database and relaxing it with the learned potential PET-OMat"}, "ground_state": {"method": "r²SCAN", "program": "our DFT code", "energy_above_hull_meV_per_atom": 51, "magnetic_order": "none"}, "notes_on_the_results": {"notes": ["VASP then relaxed the perfect cell and five of the defect's structures in DD-RSH-CAM, on the same lattice. The perfect cell's atoms moved by up to 0.11 Å, which gained 2.16 eV, and the defect's structures were given the same moves beforehand. The valence-band top is the perfect cell's highest level, moved by r²SCAN's step from its k-point to the true top. The gap of 9.08 eV is DD-RSH-CAM's by our DFT code on r²SCAN's structure, plus the 0.58 eV by which relaxing widened it at the cell's k-point. DD-RSH-CAM's share of exact exchange falls from 100% at short range to 36% at long range, which is the inverse of the crystal's electronic permittivity, and is half way between at 0.4 Å.", "With r²SCAN, VASP also relaxed the states that are stable or nearly so in a larger supercell, of 144 atoms whose images lie 11.4 Å apart, and corrected them likewise. That changed their energies by +0.39 eV at +4, +0.20 eV at +3, +0.06 eV at +2, +0.02 eV at +1 and +0.07 eV at 0. DD-RSH-CAM wasn't run in that cell, and its energies at those charges are given the same changes. A still larger cell might move a level by up to as much again, either way.", "As the Fermi level rises through the gap, the defect's charge goes from +4 to +3, then +2, then 0. (+4/+3) lies 2.80 eV above the valence-band top and 6.28 eV below the conduction-band bottom. (+3/+2) lies 2.80 eV above the valence-band top and 6.28 eV below the conduction-band bottom. (+2/0) lies 5.09 eV above the valence-band top and 3.99 eV below the conduction-band bottom. It takes more than one electron at once (negative U), and there the charge +1 lies 0.12 eV higher. No negative state was found to be stable in the gap.", "Counting from the valence-band top, the study from r²SCAN's energies, in HSE06's gap of 5.9 eV, has (+4/+3) at 0.98 eV; (+3/+2) at 1.08 eV; (+2/0) at 3.24 eV. That puts (+4/+3) 4.87 eV, (+3/+2) 4.77 eV and (+2/0) 2.62 eV below HSE06's conduction-band bottom.", "At a charge of +2, it has 6 O at 2.22 to 2.54 Å. At a charge of +3, with one unpaired electron and 47% of the atoms' spin on one Ge, it has 3 O at 1.75 to 2.03 Å, and one Ge atom has moved 1.4 Å away from it. At a charge of 0, it has 3 O at 1.76 to 1.99 Å, and one Ge atom has moved 1.7 Å away from it. At a charge of +4, it has 5 O at 1.72 to 1.97 Å, and one Ge atom has moved 1.3 Å away from it.", "The defect's own relaxation in DD-RSH-CAM gained 0.75 eV at +4, 0.45 eV at +3, 0.14 eV at +2, 0.22 eV at +1 and 0.23 eV at 0.", "The following capture's numbers are only for information, and aren't settled, since one of its two states isn't counted as stable. At a charge of 0 the defect can capture a hole from the valence-band top, which frees 4.97 eV. The atoms then move, by 6.4 amu^½ Å in mass-weighted distance, and give 1.27 eV to phonons, so the emission peaks at 3.70 eV. Of that relaxation, 0.37 eV is the correction for the cell's size, mostly for the ions' polarisation beyond it. The motion and its forces are only those within the cell. By the forces that set off that motion, the phonons' mean energy is 62 meV, and so the Huang–Rhys factor is 21. That makes the band 0.66 eV wide at half its height in the cold, and 0.72 eV at 300 K. The two states' parabolas cross 2.7 eV up, which is the classical barrier to capture without light. Any error in DD-RSH-CAM's gap passes into these energies. This capture is at the level (+1/0), 4.97 eV above the valence-band top and 4.11 eV below the conduction-band bottom. That isn't among the levels above, since the state at a charge of +1 misses being stable by 0.12 eV where it comes nearest. In that state, with one unpaired electron and 51% of the atoms' spin on one Ge, it has 3 O at 1.79 to 2.09 Å, and one Ge atom has moved 1.5 Å away from it.", "At a charge of +2 and 0 at least one starting structure didn't settle, or rearranged the whole cell, and is left out. No run was made at a negative charge, since the search stops where PBEsol shows no level of the defect's own for more electrons, so such a state isn't ruled out.", "The charge +3 is stable by only 0.01 eV, which is within this method's error, so it may not be stable at all. In our tests on nine oxides of Zn, Cd or main-group metals, DD-RSH-CAM's gap was always wider than the measured one, by 0.7 eV on average. So this gap may be too wide, and levels may lie nearer one edge or both than is given."]}, "run_times": {"this_property": ["Our DFT code, r²SCAN DFPT permittivity and Born charges with their ground state (36 atoms, 36 k-points, further k-points of its own for the field's response): 45 s on 16 vCPUs (AMD EPYC).", "Our DFT code, RPA@r²SCAN dielectric matrix at one q-point with its ground state (36 atoms, 2 k-points, 2,000 empty bands, 150 eV screening cutoff): 2.3 min on 16 vCPUs (AMD EPYC).", "Our DFT code, DD-RSH-CAM single point (36 atoms, 16 k-points): 2.1 min on 16 vCPUs (AMD EPYC).", "Our DFT code, DD-RSH-CAM's screened stand-in single point with band energies (36 atoms, 16 k-points, bands at 2 k-points): 2.1 min on 16 vCPUs (AMD EPYC 9R45).", "Our DFT code, r²SCAN single point (36 atoms, 36 k-points): 34 s on 4 vCPUs (Intel Xeon 6975P-C).", "Our DFT code, HSE06 single point with band energies (36 atoms, 16 k-points, bands at 2 k-points): 92 s on 16 vCPUs (AMD EPYC).", "Our DFT code, r²SCAN single point with band energies (36 atoms, 36 k-points, bands at 4 k-points): 26 s on 4 vCPUs (AMD EPYC).", "Our DFT code, r²SCAN DFPT Γ-point phonons, permittivity and Born charges with their ground state (36 atoms, 36 k-points, further k-points of its own for the field's response): 3.3 min on 16 vCPUs (AMD EPYC).", "pydefect, finite-size charge corrections, 68 runs: 1 to 5 s each on 4 vCPUs, summing to 2.9 min.", "Its runs, timed or not, include those on the perfect crystal, and the semilocal search for the defect's structures."]}}